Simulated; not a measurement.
{"formula": "Y2Ni3IrAs4", "space_group": "P-4m2", "property": "orbital make-up of the electronic states", "method": {"name": "r²SCAN, with Löwdin's projections of the states", "program": "our DFT code", "known_error": "In our tests on 61 crystals, our DFT code and VASP agreed within 0.05 eV on a centre and 1 point on a share nine times in ten, but another choice of orbitals often changes a share by 10 to 60% of itself, and typically moves a centre by 0.1 eV, or by 0.3 for an early metal's d and 0.7 for a metal's p."}, "notes": ["Our DFT code projects the states on free atoms' orbitals, made orthogonal by Löwdin's method, and our own script averages over energy, so counts and shares are approximate.", "A shell's centre is the mean energy of the middle 80% of its filled states, over all its element's atoms, and its marks are the means around their 10% and 90% points. Its count includes its share of the bonds, so a formally empty shell has one too.", "Energies are from the Fermi level, and states are counted down to −12 eV, or −17 for Y 4d, As 4s and As 4p. A shell may have gaps between its marks, so its centre is a mean and needn't be a level. Weight in a distant band can pull a mark far out, and the centre too.", "Densities of states are of both spins, and are converged to about 5%, except beside narrow peaks and in dips. Those at the Fermi level are averaged over about 0.1 eV, so beside a steep edge they take in its tail.", "The rest of the states lies in shells that aren't named, such as most elements' outer s, or in no orbital, as between the atoms. Most metals' empty p shells aren't projected on, so their neighbours' counts and shares take in part of that weight.", "The d shell of Y is wide enough to take in part of the neighbours' states, so its weight in the filled states and at the Fermi level can be too high.", "These states are calculated without spin–orbit coupling, which would split Ir 5d."], "caution": "The crystal's structure or ground state is in some doubt; see the notes after the results.", "values": {"filled_shells": {"Y 4d": {"electrons_per_atom": 2.2, "centre_eV": -3.33, "lower_mark_eV": null, "upper_mark_eV": -0.6}, "Ni 3d": {"electrons_per_atom": 8.9, "centre_eV": -2.5, "lower_mark_eV": -4.4, "upper_mark_eV": -1.2}, "Ir 5d": {"electrons_per_atom": 8.0, "centre_eV": -3.32, "lower_mark_eV": -5.7, "upper_mark_eV": -1.0}, "As 4s": {"electrons_per_atom": 1.6, "centre_eV": -12.32, "lower_mark_eV": -13.8, "upper_mark_eV": -6.5}, "As 4p": {"electrons_per_atom": 3.7, "centre_eV": -4.88, "lower_mark_eV": -7.0, "upper_mark_eV": -1.5}}, "states_at_the_fermi_level_per_eV_per_atom": 0.42, "mean_states_per_eV_per_atom_in_ranges_from_the_fermi_level": {"−1.5 to 0 eV": 0.51, "−0.3 to 0 eV": 0.41, "0 to 0.3 eV": 0.52, "0 to 1.5 eV": 0.38}, "shares_at_the_fermi_level_percent": {"Ni 3d": 36, "As 4p": 20, "Ir 5d": 19, "Y 4d": 17, "As 4s": 3, "the rest": 5}, "states_at_the_fermi_level_per_eV_per_atom_of_its_element": {"Y 4d": 0.36, "Ni 3d": 0.51, "Ir 5d": 0.82, "As 4s": 0.029, "As 4p": 0.21}}, "structure": {"cell": {"a": 4.169, "c": 9.425}, "sites": [["Y", "2g", 0, 0.5, 0.2538], ["Ni", "1a", 0, 0, 0], ["Ni", "2g", 0, 0.5, 0.6171], ["Ir", "1b", 0.5, 0.5, 0], ["As", "1c", 0.5, 0.5, 0.5], ["As", "1d", 0, 0, 0.5], ["As", "2g", 0, 0.5, 0.8609]], "relaxed_in": "r²SCAN", "starting_structure": "a calculated one from the Alexandria database"}, "ground_state": {"method": "r²SCAN", "program": "our DFT code", "energy_above_hull_meV_per_atom": 98, "magnetic_order": "antiferromagnetic", "kind_of_order_is_decided_in_this_method": false}, "notes_on_the_results": {"notes": ["Part of Y 4d lies far down, among the s bands, which pull its lower mark down to −9.9 eV, so that isn't given as a value.", "Within 1.5 eV of the Fermi level the density of states, per eV and atom and averaged over about 0.1 eV, is highest (0.82) at the lower end of that range. Within 1.5 eV of the Fermi level it is lowest (0.20) at +1.15 eV.", "The remaining notes are on the crystal's structure and ground state.", "The magnetic order is undecided, since the lowest states are too close to rank with confidence. DFT often gives a metal weak moments that the real one lacks, so this one's may not be real."]}, "run_times": {"this_property": ["Our DFT code, r²SCAN single point with density of states (20 atoms, 243 k-points, 1,024-point k-mesh for the density of states, spin-polarised): 3.0 min on 16 vCPUs (AMD EPYC)."]}}